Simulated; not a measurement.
{"formula": "BaCoN3", "space_group": "Cmcm", "property": "plasma frequency and Fermi velocity", "method": {"name": "r²SCAN", "program": "The DFT code and BoltzTraP2 26.3.1", "known_error": "In our tests on 28 metals, its plasma frequencies missed the measured ones by 13% in the median and were mostly too high, most of all in the magnets Fe and FeSn, at 1.7 and 2.6 times the measured."}, "notes": ["BoltzTraP2 interpolated the bands from 2184 irreducible k-points. The sums over the Fermi surface are at 300 K, without spin–orbit coupling. The plasma frequency is Drude's, unscreened. All electrons are taken to have one mean free path λ, which isn't calculated. Correlations that make electrons heavier are left out.", "These are the figures of the magnetic order that is given, and can change much with that order.", "The remaining notes are on the crystal's structure and ground state.", "r²SCAN can give a metal moments that are too large, or that the real one lacks, and can choose the wrong order."], "caution": "The crystal's structure or ground state is in some doubt; see the notes after the results.", "structure": {"cell": {"a": 4.074, "b": 12.722, "c": 5.754}, "sites": [["Ba", "4c", 0, 0.3825, 0.25], ["Co", "4c", 0, 0.0861, 0.25], ["N", "4a", 0, 0, 0], ["N", "8g", 0.1478, 0.6812, 0.25]], "relaxed_in": "r²SCAN", "starting_structure": "a calculated one from the Alexandria database"}, "values": {"plasma_frequency_eV": 2.0, "rms_fermi_velocity_1e5_m_per_s": 3.52, "resistivity_times_mean_free_path_1e-16_ohm_m2": 46.6, "lowest_plasma_frequency_eV": 0.21, "highest_plasma_frequency_eV": 2.53, "resistivity_times_mean_free_path_along_best_axis_1e-16_ohm_m2": 28.1, "resistivity_times_mean_free_path_along_worst_axis_1e-16_ohm_m2": null}, "ground_state": {"method": "r²SCAN", "program": "dft", "energy_above_hull_meV_per_atom": 19, "magnetic_order": "antiferromagnetic", "kind_of_order_is_decided_in_this_method": false}, "notes_on_the_results": {"notes": ["The plasma frequency is 2.53 eV along a, 2.35 along c and 0.21 along b, with a root mean square of 2.00. On their own k-mesh, these sums have 0.18 states per eV and atom at the Fermi level.", "The resistivity times λ is 28.1 × 10⁻¹⁶ Ω m² along a, 35.1 along c and 3100 along b, with a harmonic mean of 46.6. A product of over 999 isn't given as a value, since it is only rough, and the k-mesh's noise can make it far too low.", "The remaining notes are on the crystal's structure and ground state.", "The crystal lies 19 meV per atom above another structure of this formula, one from Alexandria in space group C2/m.", "The magnetic order is undecided, since the lowest states are too close to rank with confidence.", "The ground state's bands, in r²SCAN, touch or overlap only slightly, and that functional can close a real gap."]}, "run_times": {"this_property": ["r²SCAN single point with band energies, 12 runs (20 atoms, 288 k-points, spin-polarised): from 27 s (bands at 333 k-points) to 5.1 min (bands at 320 k-points) on 16 vCPUs, summing to 19 min.", "BoltzTraP2, band interpolation and Boltzmann transport, 5 runs (20 atoms): from 3 s (10 bands, 56 irreducible k-points) to 29 s (12 bands, 2,184 irreducible k-points) on 4 vCPUs (AMD EPYC), summing to 45 s.", "Together these used 5.2 vCPU-hours."]}}